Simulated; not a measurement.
{"formula": "Ag2Ga2TeS3", "space_group": "C2", "property": "point defect", "of": {"defect": "Co on Ga's site"}, "method": {"name": "r²SCAN supercell at one k-point, searched from several starting structures in PBEsol, corrected for its size, and set against HSE06's band edges", "program": "VASP 6.6.1, with our DFT code for the band edges and the permittivity, and pydefect 0.10.1 for the correction", "known_error": "Twenty-nine levels of Ti to Cu, nearly all in tetrahedral semiconductors, were 0.2 eV from measured ones on average, but both in gaps of over 3.5 eV were 0.8 too high; formation energies were 0.5 eV off for Schottky and Frenkel pairs, nearly all in halides, and a like calculation of neutral oxygen vacancies was 0.8 eV off."}, "notes": ["Charges from +4 to −4 were calculated, in a supercell of 48 atoms whose images lie 10.7 Å apart. There, at one mean-value k-point, away from Γ, VASP relaxed 46 defect structures with PBEsol, and then, with r²SCAN, the best at each charge that the defect held. A relaxation stops, often at its first step in the second functional, once it is predicted to gain under 4 meV more in the first or 8 meV in the second, and that gain is counted. One that runs out of steps may have up to 50 meV left. The size correction (after Kumagai and Oba) uses a static permittivity of 9.7 to 10.4 by axis.", "Where Co has a partly filled d or f shell, its levels are less sure, since r²SCAN misplaces such a shell.", "The remaining notes are on the crystal's structure and ground state.", "r²SCAN puts Cu's and Ag's filled d levels too high, so such a compound's gap is typically 0.6 to 1.1 eV too narrow, and can close."], "caution": "Some of these results are doubtful; see the notes after them.", "values": {"host_band_gap_eV": 1.92, "stable_charges": [0, -1], "transition_levels": [{"charges": "0/-1", "above_valence_band_eV": 0.78, "below_conduction_band_eV": 1.14}], "formation_energy_with_fermi_level_at_valence_band_top_eV": {"+2": 0.86, "+1": 0.89, "0": 0.74, "-1": 1.51, "-2": 4.01}, "formation_energy_with_fermi_level_in_mid_gap_eV": 0.56, "growth_for_these_energies": {"favours_the_defect": "most", "chemical_potentials_from_elements_at_0_K_eV": {"Co": -0.43, "Ga": -1.15}, "in_equilibrium_with": ["the phases into which the crystal would decompose, in its place", "solid AgGaS₂ from the Materials Project", "solid AgGaTe₂ from the Materials Project", "solid Ag₂Te from our own calculations", "solid Co₃S₄ from the Materials Project", "solid CoTe₂ from the Materials Project"]}, "unpaired_electrons": {"0": 4, "-1": 3}, "capture_of_a_carrier": {"charge_before": 0, "captures": "electron", "zero_phonon_line_eV": 1.14, "relaxation_energy_eV": 0.13, "mean_phonon_energy_meV": null, "huang_rhys_factor": null, "classical_barrier_to_nonradiative_capture_eV": null, "emission_peak_if_radiative_eV": 1.01, "emission_width_at_300_K_eV": 0.2}}, "structure": {"cell": {"a": 12.124, "b": 5.797, "c": 6.044, "beta": 117.53}, "sites": [["Ag", "4c", 0.143, 0, 0.8735], ["Ga", "4c", 0.1292, 0.4557, 0.3928], ["Te", "2a", 0, 0.703, 0], ["S", "2b", 0, 0.2462, 0.5], ["S", "4c", 0.2492, 0.7123, 0.7033]], "relaxed_in": "r²SCAN", "starting_structure": "a calculated one, made by putting other elements into a structure from the Materials Project or the Crystallography Open Database and relaxing it with the learned potential PET-OMat"}, "ground_state": {"method": "r²SCAN", "program": "our DFT code", "energy_above_hull_meV_per_atom": 25, "magnetic_order": "none"}, "notes_on_the_results": {"notes": ["Aligned by the mean electrostatic potential, HSE06's valence-band top lies 0.41 eV below r²SCAN's, and its conduction-band bottom 0.19 eV above r²SCAN's, whose gap is 1.31 eV with the supercell's settings. These values leave out spin–orbit coupling, which narrows the ground state's gap by 0.02 eV. Unless it is said below, a deep level stays put while those edges move, so its depth changes by that edge's shift.", "No positive state was found to be stable in the gap (though the crossing (+2/0) lies only 0.06 eV inside the valence band).", "At a charge of 0, with four unpaired electrons and 70% of the atoms' spin on one Co, it has 3 S at 2.24 Å and 1 Te at 2.57 Å, where Ga had 3 S at 2.30 Å and 1 Te at 2.59 Å. At a charge of −1, with three unpaired electrons and 86% of the atoms' spin on one Co, it has 3 S at 2.27 Å and 1 Te at 2.60 Å, where Ga had 3 S at 2.30 Å and 1 Te at 2.59 Å.", "These energies put the crystal 25 meV per atom above its competing phases of other formulas, which is within the functional's error, so it is taken as level with them, which narrows the chemical potentials' range or fixes them.", "At a charge of 0 the defect can capture an electron from the conduction-band bottom, which frees 1.14 eV. The atoms then move, by 1.7 amu^½ Å in mass-weighted distance, and give 0.13 eV to phonons, so the emission peaks at 1.01 eV. Of that relaxation, 0.07 eV is the correction for the cell's size, mostly for the ions' polarisation beyond it. The motion and its forces are only those within the cell. They relax too little within the cell for the phonons' energy to be told from noise, but by a classical estimate the band is 0.20 eV wide at half its height at 300 K. As it came, that energy is 32 meV, for a Huang–Rhys factor of 4.2, which is only for information. The two states' parabolas cross 1.9 eV up, which is the classical barrier to capture without light. Any error in HSE06's gap passes into these energies. This isn't the light of a transition within Co's own d or f shells, which wasn't calculated. With so little relaxation the barrier can't be told from noise either. In our tests in GaN, this method's emission peaks were 0.15 to 0.9 eV too low.", "With the Fermi level at the valence-band top, the formation energy is 2.59 eV at a charge of +4 and 10.35 eV at −4. By these runs those charges are never stable, and in a larger cell the defect may not keep them.", "With the Fermi level less than 0.40 eV below the conduction-band bottom its energy is below zero, so it would form until it had pushed the Fermi level back.", "At a charge of +1, where it isn't stable, the last carriers may be the band's own, which only so small a cell holds near the defect. An electron that might trap itself beside it wasn't sought. Only the nearest neighbours are listed, so longer bonds may be left out."]}, "run_times": {"this_property": ["Our DFT code, r²SCAN single point (8 atoms, 60 k-points): 7 s on 4 vCPUs (Intel Xeon).", "Our DFT code, HSE06 single point with band energies (8 atoms, 75 k-points, bands at 3 k-points): 1.9 min on 16 vCPUs (Intel Xeon).", "Our DFT code, r²SCAN single point with band energies (8 atoms, 5×5×5 k-mesh, bands at 4 k-points): 16 s on 4 vCPUs (Intel Xeon).", "Our DFT code, r²SCAN DFPT Γ-point phonons, permittivity and Born charges with their ground state (8 atoms, 120 k-points, 8×8×8 k-mesh for the density and further k-points of its own for the field's response): 99 s on 16 vCPUs (AMD EPYC).", "pydefect, finite-size charge corrections, 57 runs: 2 to 5 s each on 4 vCPUs, summing to 2.8 min.", "Its runs, timed or not, include those on the perfect crystal, and any on an element, but not those behind its hull of competing phases."]}}